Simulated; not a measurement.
{"material": "amorphous SiO₂/largely crystalline HfO₂ with an oxide layer of 75% Ta and 25% Ga", "family": "dipole layers between amorphous silica and largely crystalline hafnia", "design": {"dopant": "Ga", "codopant": "Ta", "share": 75}, "added_cations_1e14_per_cm2": {"Ga": 1.81, "Ta": 5.44}, "method": "Learned potentials made this structure. NEP89 quenched the two films, and PET-MAD relaxed them, and then, with every mass set to 25 u, melted the middle of the stack at 5000 K, held it at 3200 K for 4.5 ps, cooled it to 1400 K in 9 ps and then to 100 K, and relaxed it. r²SCAN at 500 eV (PAW, Γ point, dipole correction) then relaxed it for up to 12 steps, towards 0.12 eV/Å. Atoms tagged 0 stayed where the potentials put them, and those tagged 2 moved as one body. The undoped stacks' and crystalline oxides' values were calculated beforehand in the DFT code, with the same PAW files. A threshold shift is the vacuum step of a blank, which is the same stack with a layer of HfO₂, less this stack's.", "check_against_measurements": "This method missed its check: for six elements, differences between mean shifts were 0.32 V off, where 0.25 was allowed and predicting no change gives 0.44. That supports a large change's direction, and not its size. The other quantities are unchecked. No measured shift was compared for Ga.", "limits": "There is no silicon channel, gate metal or fixed charge, and the layer was put at the interface by hand. The potentials have no explicit long-range electrostatics. PET-MAD's energies favour large dipoles more than r²SCAN's do, so it probably exaggerates differences between layers. The slab's free faces can set its gap. The melt's height is fixed by an assumed volume for each oxide, which the added thickness mostly repeats.", "note": "This is one small glass. Its step scatters from glass to glass by 0.6 to 1.2 V, depending on the layer, so only the mean of many is a prediction. A state's shares are as the DFT code divides it among the atoms, and another division would give other shares.", "zero_of_the_shifts": "The blank only adds HfO₂ to HfO₂, which should shift nothing, yet its vacuum step lies 0.26 ± 0.05 V from that of the stack with no layer, for an unknown cause. So the zero of these shifts is unsure by about that much, and those from the blank were mostly more negative than the measured ones. This layer's mean shift is negative from the blank and positive from the stack with no layer, so the calculation doesn't show which way it moves a threshold.", "threshold_shift_of_all_cells_V": {"mean": -0.124, "standard_error": 0.075, "cells": 127, "mean_from_the_stack_with_no_layer": 0.145}, "r2SCAN": {"vacuum_step_hafnia_less_silica_eV": -1.995, "slab_gap_eV": 3.843, "highest_filled_state_shares": {"Si": 0.01, "O": 0.96, "Hf": 0.03, "Ga": 0.0, "Ta": 0.0}, "lowest_empty_state_shares": {"Si": 0.01, "O": 0.35, "Hf": 0.04, "Ga": 0.0, "Ta": 0.6}, "threshold_shift_V": -0.147, "largest_force_left_eV_per_angstrom": 0.107, "dopants": {"Ga": {"effective_coordination_number": 3.78, "oxygen_bond_angstrom": 1.836, "share_of_its_oxygens_on_Si": 0.14, "share_of_its_oxygens_on_Hf": 0.43}, "Ta": {"effective_coordination_number": 5.02, "oxygen_bond_angstrom": 1.944, "share_of_its_oxygens_on_Si": 0.33, "share_of_its_oxygens_on_Hf": 0.48}}, "Si_O_Si_bridges": 40, "oxygens_on_one_Si": 16, "O_O_bonds": 0}, "structure_from_the_learned_potentials": {"cell_angstrom": [10.5, 10.5, 30.0], "elements": "Si Si O O O Si O Si Si O O Si O O Si O O O O O O Si O O Si Si Si Si O O O Si O O O O Si O Si O O O O O Si O O O Si O O Si O Si O O Si O O O Si O Si O O O O O Si O Si O Hf O Hf O O O O O O O O O Hf Hf Hf Hf O O O O O O O Hf Hf Hf O O O O O Hf Hf O O O O Hf O Hf O O O Hf O Hf Hf O Hf O O Hf O O O O Hf Hf Hf O Hf O O O O O Hf O Hf O O O O O O O O Ga O O Ta Ta Ga O O O Ta O O Ta O O O O Ta Ta O O", "tags": "11010011101110000100101101000010011000100000001101111100010111110011101111111111112121212122211211222122222122221212212212121221212111212111122211111111111111111111111111", "positions_angstrom": [[9.387, 6.173, 12.086], [5.787, 7.584, 9.815], [6.332, 1.3, 5.471], [2.602, 5.011, 13.176], [5.314, 8.679, 8.678], [4.929, 1.329, 6.325], [4.421, 2.345, 11.22], [7.622, 3.988, 10.756], [9.591, 0.573, 12.532], [9.841, 3.925, 7.198], [6.076, 4.537, 11.009], [6.072, 4.269, 18.467], [1.119, 3.509, 11.729], [1.359, 10.039, 5.718], [8.41, 9.022, 7.665], [3.289, 8.158, 5.898], [5.456, 6.79, 6.694], [8.752, 4.767, 11.574], [3.045, 9.826, 7.911], [9.927, 9.384, 7.236], [4.514, 6.72, 10.291], [8.284, 3.799, 7.66], [2.059, 1.325, 10.56], [7.828, 3.646, 14.709], [10.483, 0.13, 6.363], [3.11, 8.329, 16.143], [7.74, 1.018, 6.245], [6.879, 6.454, 7.389], [4.402, 2.863, 6.405], [0.426, 1.409, 7.233], [10.014, 1.531, 11.286], [3.821, 6.833, 6.677], [3.861, 0.31, 5.634], [9.168, 9.782, 17.396], [2.127, 4.304, 16.956], [8.003, 7.577, 7.06], [0.567, 2.962, 7.624], [3.082, 6.84, 8.155], [0.794, 2.322, 10.695], [7.867, 2.301, 7.232], [8.279, 9.181, 9.257], [9.19, 0.723, 5.492], [6.716, 6.516, 9.008], [3.444, 5.372, 6.05], [4.472, 10.071, 8.684], [1.948, 3.514, 7.05], [1.877, 2.498, 14.433], [4.222, 10.437, 10.246], [2.856, 9.693, 6.28], [8.856, 6.366, 13.584], [7.192, 2.504, 11.378], [3.508, 5.83, 9.372], [6.613, 8.32, 11.007], [8.01, 2.006, 14.9], [8.104, 3.951, 9.252], [0.556, 2.949, 9.242], [3.469, 4.04, 7.0], [5.486, 6.124, 13.926], [7.447, 10.14, 7.027], [7.309, 8.651, 15.34], [5.703, 3.121, 11.774], [2.539, 5.229, 20.441], [1.686, 5.016, 11.829], [0.492, 6.058, 12.063], [3.98, 4.497, 8.505], [5.157, 0.792, 7.858], [2.388, 5.372, 10.422], [8.776, 9.833, 11.852], [3.493, 1.013, 11.217], [7.414, 4.981, 6.964], [8.202, 8.724, 10.822], [9.039, 7.371, 11.065], [7.469, 6.41, 20.311], [5.972, 7.872, 20.682], [7.674, 1.598, 20.379], [7.728, 8.055, 18.535], [5.677, 10.468, 17.521], [3.766, 1.122, 15.575], [9.185, 1.796, 16.02], [9.47, 4.521, 17.143], [6.003, 5.291, 21.014], [9.25, 5.41, 20.193], [2.368, 9.562, 24.52], [2.216, 0.079, 20.613], [2.366, 2.878, 22.995], [2.581, 3.705, 18.877], [5.866, 8.127, 23.0], [8.943, 5.349, 15.281], [4.116, 6.724, 22.514], [9.333, 0.154, 20.915], [9.368, 9.558, 24.525], [7.616, 9.246, 22.708], [2.366, 1.502, 24.467], [7.223, 10.207, 19.699], [0.392, 10.123, 18.999], [4.118, 0.213, 24.092], [0.79, 5.97, 17.139], [9.438, 3.729, 18.929], [2.367, 6.752, 24.47], [0.616, 9.246, 22.705], [0.619, 6.725, 22.514], [4.063, 7.509, 18.945], [0.616, 3.996, 22.702], [5.866, 2.879, 22.995], [7.618, 0.212, 24.093], [2.364, 4.311, 24.521], [7.615, 6.726, 22.514], [0.776, 2.254, 18.521], [4.115, 1.475, 22.511], [7.617, 5.462, 24.094], [0.619, 1.474, 22.509], [9.367, 2.878, 22.994], [8.94, 1.59, 18.696], [5.868, 4.307, 24.524], [5.773, 2.095, 20.836], [4.116, 5.462, 24.096], [7.618, 1.474, 22.51], [5.659, 8.793, 18.746], [0.617, 5.462, 24.093], [9.367, 6.749, 24.468], [0.564, 1.212, 20.406], [4.117, 3.996, 22.707], [0.756, 4.79, 18.961], [9.367, 8.128, 22.999], [7.017, 5.819, 15.839], [4.12, 9.248, 22.704], [9.367, 1.498, 24.463], [2.352, 2.593, 20.697], [2.368, 8.129, 22.998], [3.984, 1.241, 20.382], [0.618, 0.213, 24.091], [2.262, 7.76, 20.933], [4.324, 6.194, 20.467], [8.566, 1.292, 13.57], [5.866, 9.556, 24.529], [4.358, 9.912, 19.743], [9.367, 4.309, 24.522], [9.648, 6.989, 16.391], [2.416, 8.966, 19.298], [9.476, 2.731, 20.878], [0.753, 6.294, 20.415], [5.868, 1.496, 24.462], [7.617, 3.996, 22.705], [5.864, 6.747, 24.47], [5.546, 3.362, 13.355], [3.242, 0.535, 12.747], [9.331, 7.973, 20.693], [4.71, 7.995, 16.241], [6.566, 1.521, 15.444], [6.05, 7.409, 15.142], [4.082, 4.317, 15.4], [0.956, 7.368, 18.724], [5.83, 4.539, 14.824], [2.228, 4.217, 14.891], [8.396, 8.257, 16.676], [0.488, 0.216, 13.358], [6.651, 5.775, 18.522], [2.78, 9.294, 17.397], [2.163, 0.465, 14.348], [0.518, 5.064, 15.097], [3.886, 1.997, 18.426], [5.102, 1.512, 16.741], [2.706, 9.208, 14.802], [7.301, 3.421, 19.217], [2.222, 6.975, 16.187], [5.875, 3.471, 17.025], [10.26, 0.906, 17.275], [8.998, 9.417, 19.476], [1.089, 0.523, 16.084], [4.517, 4.469, 19.052]]}, "structure_after_r2SCAN": {"cell_angstrom": [10.5, 10.5, 30.0], "elements": "Si Si O O O Si O Si Si O O Si O O Si O O O O O O Si O O Si Si Si Si O O O Si O O O O Si O Si O O O O O Si O O O Si O O Si O Si O O Si O O O Si O Si O O O O O Si O Si O Hf O Hf O O O O O O O O O Hf Hf Hf Hf O O O O O O O Hf Hf Hf O O O O O Hf Hf O O O O Hf O Hf O O O Hf O Hf Hf O Hf O O Hf O O O O Hf Hf Hf O Hf O O O O O Hf O Hf O O O O O O O O Ga O O Ta Ta Ga O O O Ta O O Ta O O O O Ta Ta O O", "tags": "11010011101110000100101101000010011000100000001101111100010111110011101111111111112121212122211211222122222122221212212212121221212111212111122211111111111111111111111111", "positions_angstrom": [[9.343, 6.087, 12.032], [5.765, 7.572, 9.803], [6.332, 1.3, 5.471], [2.564, 4.934, 13.152], [5.314, 8.679, 8.678], [4.929, 1.329, 6.325], [4.325, 2.347, 11.181], [7.589, 3.919, 10.738], [9.57, 0.478, 12.471], [9.841, 3.925, 7.198], [6.055, 4.497, 11.01], [6.012, 4.168, 18.371], [1.096, 3.443, 11.713], [1.359, 10.039, 5.718], [8.41, 9.022, 7.665], [3.289, 8.158, 5.898], [5.456, 6.79, 6.694], [8.725, 4.642, 11.6], [3.045, 9.826, 7.911], [9.927, 9.384, 7.236], [4.502, 6.702, 10.29], [8.284, 3.799, 7.66], [2.01, 1.252, 10.527], [7.804, 3.527, 14.637], [10.483, 0.13, 6.363], [3.053, 8.18, 16.051], [7.74, 1.018, 6.245], [6.879, 6.454, 7.389], [4.402, 2.863, 6.405], [0.426, 1.409, 7.233], [9.979, 1.469, 11.248], [3.821, 6.833, 6.677], [3.861, 0.31, 5.634], [9.103, 9.643, 17.287], [2.06, 4.206, 16.866], [8.003, 7.577, 7.06], [0.567, 2.962, 7.624], [3.082, 6.84, 8.155], [0.763, 2.266, 10.67], [7.867, 2.301, 7.232], [8.279, 9.181, 9.257], [9.19, 0.723, 5.492], [6.716, 6.516, 9.008], [3.444, 5.372, 6.05], [4.472, 10.071, 8.684], [1.948, 3.514, 7.05], [1.782, 2.35, 14.365], [4.223, 10.421, 10.243], [2.856, 9.693, 6.28], [8.79, 6.324, 13.518], [7.118, 2.418, 11.269], [3.493, 5.822, 9.367], [6.592, 8.294, 11.002], [7.96, 1.89, 14.812], [8.104, 3.951, 9.252], [0.556, 2.949, 9.242], [3.469, 4.04, 7.0], [5.308, 5.914, 13.967], [7.447, 10.14, 7.027], [7.21, 8.502, 15.241], [5.654, 3.058, 11.708], [2.477, 5.11, 20.315], [1.656, 4.955, 11.8], [0.449, 5.987, 12.019], [3.98, 4.497, 8.505], [5.157, 0.792, 7.858], [2.375, 5.34, 10.411], [8.799, 9.706, 11.827], [3.448, 0.98, 11.182], [7.414, 4.981, 6.964], [8.184, 8.64, 10.786], [8.971, 7.245, 10.973], [7.411, 6.305, 20.2], [5.889, 7.752, 20.558], [7.603, 1.464, 20.247], [7.652, 7.933, 18.418], [5.596, 10.376, 17.401], [3.693, 0.942, 15.475], [9.126, 1.661, 15.927], [9.393, 4.433, 17.053], [5.95, 5.166, 20.902], [9.177, 5.288, 20.09], [2.294, 9.434, 24.389], [2.153, -0.042, 20.502], [2.292, 2.75, 22.864], [2.511, 3.595, 18.773], [5.792, 7.999, 22.869], [8.887, 5.247, 15.174], [4.042, 6.596, 22.383], [9.254, 0.035, 20.788], [9.294, 9.431, 24.394], [7.542, 9.118, 22.576], [2.292, 1.374, 24.336], [7.146, 10.085, 19.565], [0.316, 10.004, 18.891], [4.044, 0.085, 23.961], [0.72, 5.859, 17.04], [9.362, 3.612, 18.814], [2.293, 6.625, 24.339], [0.542, 9.118, 22.573], [0.545, 6.597, 22.382], [3.981, 7.388, 18.836], [0.542, 3.868, 22.571], [5.792, 2.751, 22.864], [7.544, 0.084, 23.962], [2.29, 4.183, 24.39], [7.541, 6.598, 22.383], [0.706, 2.124, 18.409], [4.041, 1.347, 22.38], [7.543, 5.334, 23.962], [0.545, 1.346, 22.378], [9.293, 2.75, 22.863], [8.856, 1.469, 18.567], [5.794, 4.179, 24.393], [5.7, 1.965, 20.698], [4.042, 5.334, 23.964], [7.544, 1.346, 22.379], [5.574, 8.67, 18.6], [0.543, 5.334, 23.961], [9.293, 6.621, 24.336], [0.494, 1.086, 20.293], [4.043, 3.868, 22.575], [0.678, 4.657, 18.863], [9.293, 8.0, 22.868], [6.968, 5.684, 15.757], [4.046, 9.121, 22.572], [9.293, 1.37, 24.332], [2.284, 2.468, 20.576], [2.294, 8.001, 22.866], [3.916, 1.118, 20.254], [0.544, 0.085, 23.96], [2.179, 7.632, 20.811], [4.277, 6.067, 20.343], [8.503, 1.178, 13.481], [5.792, 9.428, 24.398], [4.289, 9.797, 19.602], [9.293, 4.181, 24.391], [9.598, 6.883, 16.283], [2.346, 8.845, 19.195], [9.414, 2.604, 20.751], [0.681, 6.162, 20.296], [5.794, 1.368, 24.331], [7.543, 3.868, 22.574], [5.79, 6.62, 24.338], [5.558, 3.22, 13.3], [3.211, 0.46, 12.698], [9.245, 7.853, 20.576], [4.662, 7.88, 16.211], [6.497, 1.431, 15.334], [5.967, 7.235, 15.084], [4.013, 3.925, 15.328], [0.87, 7.246, 18.615], [5.77, 4.326, 14.822], [2.158, 4.059, 14.813], [8.326, 8.133, 16.554], [0.448, 0.096, 13.293], [6.557, 5.685, 18.431], [2.675, 9.144, 17.291], [2.119, 0.312, 14.272], [0.432, 4.913, 15.005], [3.82, 1.887, 18.294], [5.015, 1.408, 16.62], [2.659, 9.039, 14.694], [7.234, 3.312, 19.109], [2.193, 6.807, 16.08], [5.854, 3.386, 16.92], [10.209, 0.773, 17.179], [8.92, 9.293, 19.347], [1.039, 0.376, 16.0], [4.453, 4.344, 18.936]]}, "run_times": ["melt and quench of 2 cells with the learned potential PET-MAD, 64 runs (170 atoms): 2,412 to 5,219 s each on 4 vCPUs (AMD EPYC, Intel Xeon).", "r²SCAN relaxation, 128 runs (170 atoms): 120 to 754 s each on 16 vCPUs (AMD EPYC, Intel Xeon).", "HSE06 single point, 4 runs (170 atoms): 473 to 785 s each on 16 vCPUs (AMD EPYC, Intel Xeon)."]}